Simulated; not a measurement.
{"property": "XPS core-level shifts at a defect", "host": "bulk 2H-MoS₂", "formula": "MoS2", "space_group": "P6_3/mmc", "defect": "P on a site of S next to a vacancy of Mo", "symbol": "P_S–v_Mo(-3)", "charge": -3, "series": ["Core-level shifts of P in bulk 2H-MoS₂", "Core-level shifts of the host's atoms around a guest on a site of S next to a vacancy of Mo in bulk 2H-MoS₂"], "method": "Every value is calculated by DFT, and not measured, in the plane-wave PAW program VASP 6.6.1. The cell has 120 sites, on the measured lattice (Physical Review B 65, 0921051, 2002), with one mean-value k-point, a cutoff of 320 eV and the PAW files Mo_sv, P_GW and S_GW. The start is the lowest state of this charge in an earlier search of many sites, shapes and spins, in r²SCAN and HSE06. Its relaxation is in the meta-GGA r²SCAN, as a closed shell. That state's bonds, charges and core levels are used to choose at most three atoms, within 5.5 Å of the defect. On that structure, r²SCAN, the screened hybrid HSE06 and the GGA PBEsol give each one's binding energy as the difference of two total energies (ΔSCF), without and with a whole core hole. Its electron leaves the cell, the valence electrons relax, and the atoms and the other core electrons are held. The hole has no spin, and there is no spin–orbit coupling. Such an energy holds a constant of the PAW file, so only its shift is given, from a reference in the same supercell. Our own code aligns each cell with the perfect one by its far atoms' core levels, and takes out the potential of a charged defect's images, as Kumagai and Oba's point charges (Phys. Rev. B 89, 195205) in the crystal's calculated static permittivity. Bader charges are from critic2, with the smooth valence density summed in the whole density's basins, so they can differ from all-electron ones. The warm-ups start from neutral atoms' density, which in a charged cell draws a harmless warning from VASP's mixer (BRMIX).", "definitions": "A positive shift is to a higher binding energy. It's that between two peaks of one sample, with one Fermi level, in the limit of few defects. A defect that moves the Fermi level also moves all the peaks together, which isn't counted. A charged defect's own potential is counted, with no screening by free carriers or by a nearby defect of the other sign. The initial-state part is from the Kohn–Sham core level in the ground state, and the screening part is the rest, which is negative where the electrons screen the hole better than at the reference. The final state is the one that an SCF with a closed shell reached, and there are no satellites, widths or intensities. Few atoms lie beside a dilute defect, so a shift doesn't show that its peak could be seen. A small v is a vacancy.", "lab_check": "This method missed its lab check, whose mark was a mean miss of 25%. On 36 shifts of a host's atom with one or two known bonds changed, r²SCAN's mean miss was 0.63 eV, or 56% of the measured shifts' mean size (59% in HSE06 and 52% in PBEsol). Of the 34 that were measured at 0.3 eV or more, it gave 33 the right sign and 1 almost no shift, but it gave the smaller shift of Si–H in silicon the wrong sign. All are lines of O, C, Si, Ge or As, so no metal's line was checked, and none was measured at a lone defect in a bulk crystal. They are of the same bond at a surface, at an interface or in a film, where its strain, screening and charge differ. Our shift was too large in 13 of the 14 where our defect was charged (mostly O–H), and too small in 15 of the 22 where it was neutral. On 6 shifts between two forms of a guest, mostly in heavily doped or implanted samples, r²SCAN's mean miss was 2.55 eV (89%), with every sign right. Most of that miss is from two shifts in SiO₂ between forms of opposite charge, which it made about 2.5 times too large.", "known_error": "In our tests in r²SCAN, a cell about twice as large moved 35 shifts at 16 charged defects by a mean 0.02 eV (1.5% of their mean size) and at most 0.08, and 12 shifts at 6 neutral ones by a mean 0.04 eV (6%) and at most 0.15, at a deep defect in silicon. A cutoff of 600 eV with harder PAW files for the light elements moved 20 shifts by a mean 0.01 eV (0.7%). Like atoms' core levels in the perfect cells differ by up to 0.04 eV, and mostly by under 0.01, so a shift of under 0.1 eV means little. Searching 61 defects again, with three times the random moves, found a lower state at 7 of their 183 stable charges (4%).", "notes": ["In r²SCAN the core levels of the atoms far from P_S–v_Mo(-3) scatter by 0.15 eV, so its alignment is less sure, and any error in that moves all its shifts alike.", "In our tests on a few gas molecules, the frozen core of this PAW file for P made P 2p shifts about 8% larger than all-electron ΔSCF's in PySCF.", "In our tests on a few gas molecules, the frozen core of this PAW file for S made S 2p shifts about 6% larger than all-electron ΔSCF's in PySCF.", "In our test on one pair of gas molecules, the frozen core of this PAW file for Mo made the Mo 3d shift 7% larger than all-electron ΔSCF's in PySCF."], "lines": [{"line": "P 2p", "atom": "P1", "which": "the defect's own P", "neighbours_in_r²SCAN": "3 S at 2.08 to 2.60 Å and 2 Mo at 2.47 Å", "Bader_charge_in_r²SCAN_e": 0.23, "against": "the line of P_S(-1) in the same crystal", "shift_eV": {"r²SCAN": 0.66, "HSE06": 0.61, "PBEsol": 0.56}, "agreement_between_methods": "The three methods agree on the sign. They span 0.10 eV, or 16% of their mean size.", "parts_in_r²SCAN_eV": {"initial_state": 0.76, "screening": -0.1}, "alignment_and_images_included_in_r²SCAN_eV": -0.63, "reference_sites_in_r²SCAN": [{"neighbours": "3 Mo at 2.44 Å", "Bader_charge_e": -0.42}]}, {"line": "S 2p", "atom": "S2", "which": "the S whose bonds the defect changes most, or one of several such, which is on or near a site of its own, 1.9 Å from the nearest part of the defect", "neighbours_in_r²SCAN": "1 P at 2.08 Å and 2 Mo at 2.42 Å", "Bader_charge_in_r²SCAN_e": -0.65, "against": "the line of S in the perfect crystal", "shift_eV": {"r²SCAN": -0.71, "HSE06": -0.81, "PBEsol": -0.73}, "agreement_between_methods": "The three methods agree on the sign. They span 0.10 eV, or 13% of their mean size.", "parts_in_r²SCAN_eV": {"initial_state": -0.78, "screening": 0.07}, "alignment_and_images_included_in_r²SCAN_eV": -0.9, "reference_sites_in_r²SCAN": [{"neighbours": "3 Mo at 2.40 Å", "Bader_charge_e": -0.62}]}, {"line": "Mo 3d", "atom": "Mo5", "which": "the Mo whose bonds the defect changes most, or one of several such, which is on or near a site of its own, 2.5 Å from the nearest part of the defect", "neighbours_in_r²SCAN": "5 S at 2.36 to 2.42 Å and 1 P at 2.47 Å", "Bader_charge_in_r²SCAN_e": 1.11, "against": "the line of Mo in the perfect crystal", "shift_eV": {"r²SCAN": -1.9, "HSE06": -1.99, "PBEsol": -1.81}, "agreement_between_methods": "The three methods agree on the sign. They span 0.18 eV, or 9% of their mean size.", "parts_in_r²SCAN_eV": {"initial_state": -1.78, "screening": -0.12}, "alignment_and_images_included_in_r²SCAN_eV": -0.87, "reference_sites_in_r²SCAN": [{"neighbours": "6 S at 2.40 Å", "Bader_charge_e": 1.24}]}], "structure_in_r²SCAN": {"shape": "One P lies between the sites, with 3 S at 2.08 to 2.60 Å and 2 Mo at 2.47 Å. A 6-fold site of Mo is empty, 1.40 Å from the P. A 3-fold site of S is empty, 1.00 Å from the P. The two empty sites are 2.40 Å apart.", "largest_force_eV_per_Å": 0.03, "triplet_above_the_closed_shell_at_this_structure_and_k_point_eV": 0.46, "nearest_and_most_shifted_atoms": {"columns": "atom, x, y and z (Å from the defect's middle), Bader charge (e), and initial-state shift (eV; Mo 3d, P 2p and S 2p) from its own site in the perfect crystal, or for one of the defect's own atoms from its reference", "rows": ["P1 0.118 -0.057 -0.053 +0.23 +0.76", "S2 0.399 -0.224 2.004 -0.65 -0.78", "S3 -0.780 2.269 -0.618 -0.59 -1.49", "S4 -2.382 -0.452 -0.635 -0.59 -1.54", "Mo5 0.639 -2.317 0.810 +1.11 -1.78", "Mo6 2.335 0.606 0.815 +1.11 -1.78", "S7 -2.546 -0.522 2.420 -0.64 -2.22", "S8 -0.805 2.466 2.431 -0.64 -2.22", "S9 2.248 -3.126 -0.761 -0.69 -1.05", "S10 3.833 -0.391 -0.759 -0.69 -1.07", "Mo11 -2.348 3.265 0.824 +1.29 -1.17", "Mo12 -4.022 0.397 0.819 +1.29 -1.16", "S13 -0.912 -3.160 -0.766 -0.67 -1.14", "S14 2.314 2.373 -0.758 -0.67 -1.14", "Mo15 -2.484 -2.335 0.841 +1.24 -1.46", "Mo16 0.804 3.313 0.851 +1.24 -1.45"]}, "references": {"P_S(-1)": "One P lies on a 3-fold site of S, with 3 Mo at 2.44 Å."}, "primitive_cell_Å": ["3.1690 0.0000 0.0000", "-1.5845 2.7444 0.0000", "0.0000 0.0000 12.3240"], "supercell_matrix": [[4, 0, 0], [0, -1, -1], [3, 5, 0]], "nearest_image_Å": 12.7}, "run_times": ["r²SCAN relaxation in VASP, with core levels and a triplet's single point, 2 runs (119 to 120 atoms): 569 to 833 s each on 16 vCPUs (AMD EPYC).", "r²SCAN relaxation of the perfect cell in VASP, with core levels (120 atoms): 196 s on 16 vCPUs (AMD EPYC).", "r²SCAN single point in VASP, and its Bader charges in critic2, 3 runs (119 to 120 atoms): 132 to 183 s each on 16 vCPUs (AMD EPYC).", "r²SCAN single points without a core hole and with each, in VASP, from a semilocal warm-up, 4 runs (119 to 120 atoms): 333 to 799 s each on 16 vCPUs (AMD EPYC, Intel Xeon).", "HSE06 single point without a core hole, in VASP, from a semilocal warm-up, 3 runs (119 to 120 atoms): 697 to 1,398 s each on 16 vCPUs (AMD EPYC).", "HSE06 single point with a core hole, in VASP, from a semilocal warm-up, 6 runs (119 to 120 atoms): 765 to 1,567 s each on 16 vCPUs (AMD EPYC, Intel Xeon).", "PBEsol single points without a core hole and with each, in VASP, from a semilocal warm-up, 4 runs (119 to 120 atoms): 154 to 437 s each on 16 vCPUs (AMD EPYC, Intel Xeon).", "PBEsol single point without a core hole, in VASP, from a semilocal warm-up (120 atoms): 152 s on 16 vCPUs (AMD EPYC)."]}